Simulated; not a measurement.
{"formula": "La3FeC4", "space_group": "C2/m", "property": "electric field gradients and quadrupole couplings", "method": {"name": "r²SCAN", "program": "dft", "known_error": "In our tests on 74 crystals, none a known magnet or with a U, 83 quadrupole couplings lay typically 10% from the measured ones, but small ones can be far off, and in four salts with nearly degenerate d orbitals Fe's Mössbauer splittings were mostly 1.6 to 3 times too large."}, "notes": ["The gradients are for atoms at rest. Vzz is the tensor's principal value of largest size. A coupling is the size of eQVzz/h, for the isotope's tabulated quadrupole moment Q (Stone, IAEA, INDC(NDS)-0833, 2021). A site's number counts its element's sites in the structure's order.", "The gradients are those of the magnetic state, whose order, uneven filling of the orbitals or slight distortion can give a site a gradient or an asymmetry that the structure's symmetry forbids. Where it makes a site's atoms differ, the largest is given. An NQR line leaves out the hyperfine field of that order, which would split it.", "The remaining notes are on the crystal's structure and ground state.", "r²SCAN puts the magnetic metals Cr, Fe and Co too low in energy beside many of their compounds, so one that has been made can seem unstable, most of all where that element is among its competing phases.", "r²SCAN can give a metal moments that are too large, or that the real one lacks, and can choose the wrong order."], "caution": "Some of these results are doubtful; see the notes after them.", "structure": {"cell": {"a": 16.43, "b": 3.782, "c": 4.512, "beta": 99.37}, "sites": [["La", "2a", 0, 0, 0], ["La", "4i", 0.1739, 0, 0.7123], ["Fe", "2d", 0, 0.5, 0.5], ["C", "4i", 0.3352, 0, 0.7759], ["C", "4i", 0.4047, 0, 0.6584]], "relaxed_in": "r²SCAN", "starting_structure": "a calculated one from the Alexandria database"}, "values": {"sites": {"La1": {"Vzz_1e21_V_per_m2": 36.5, "asymmetry": 0.16, "Vzz_axis": "at 76° to its shortest bond (to C)", "isotope": "139La", "quadrupole_coupling_size_MHz": 182, "highest_NQR_line_MHz": 38.9}, "La2": {"Vzz_1e21_V_per_m2": -8.6, "asymmetry": 0.81, "Vzz_axis": "at 42° to its shortest bond (to C)", "isotope": "139La", "quadrupole_coupling_size_MHz": 42.9, "highest_NQR_line_MHz": 8.54}, "Fe": {"Vzz_1e21_V_per_m2": -14.1, "asymmetry": 0.24}, "C1": {"Vzz_1e21_V_per_m2": -3.94, "asymmetry": 0.13}, "C2": {"Vzz_1e21_V_per_m2": -4.3, "asymmetry": 0.07}}}, "ground_state": {"method": "r²SCAN", "program": "dft", "energy_above_hull_meV_per_atom": 38, "magnetic_order": "antiferromagnetic", "kind_of_order_is_decided_in_this_method": false}, "notes_on_the_results": {"notes": ["At Fe, C1 and C2, a coarser mesh of k-points may change the gradient by up to a quarter, or by 0.04 × 10²¹ V/m² where it is small.", "Where the asymmetry is near 1, Vzz's sign and axis say little.", "The remaining notes are on the crystal's structure and ground state.", "The magnetic order is undecided, since the lowest states are too close to rank with confidence."]}, "run_times": {"this_property": ["r²SCAN single point with electric field gradients, 2 runs (16 atoms, spin-polarised): 51 s (360 k-points) and 2.5 min (800 k-points) on 16 vCPUs (Intel Xeon)."]}}